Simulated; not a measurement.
{"formula": "Ba3Pd3Au2", "space_group": "Cmcm", "property": "Bader charges", "method": {"name": "r²SCAN, with Bader's analysis of the density", "program": "our DFT code", "known_error": "In our tests on over 100 crystals, our DFT code's and VASP's mean charges of an element differed by 0.01 e in the median, and by about 0.3 e at most, in perchlorates, where our DFT code's match a calculation with all the electrons."}, "notes": ["Sites are numbered by element in the order of the structure's list, and are given only where an element's atoms differ by 0.05 e or more.", "A Bader charge is not an oxidation state: in a salt it's usually smaller, and in an alloy it also counts how the atoms share the space.", "Our own script averages the atoms' charges, and gives any maximum of the density on a bond between two like atoms of a non-metal or metalloid to those atoms.", "Electrons between the atoms, as in an electride, count as an atom's unless the density has a maximum there.", "The values leave out spin–orbit coupling."], "structure": {"cell": {"a": 4.681, "b": 11.611, "c": 16.776}, "sites": [["Ba", "4c", 0, 0.0856, 0.25], ["Ba", "8f", 0, 0.3672, 0.0886], ["Pd", "4c", 0, 0.7984, 0.25], ["Pd", "8f", 0, 0.0799, 0.0557], ["Au", "8f", 0, 0.3386, 0.6156]], "relaxed_in": "r²SCAN", "starting_structure": "a calculated one from the Alexandria database"}, "values": {"mean_charges_e": {"Ba": 1.3, "Pd": -0.75, "Au": -0.82}, "charges_of_unlike_sites_e": {"Pd1": -0.94, "Pd2": -0.66}, "mean_basin_volumes_Å3": {"Ba": 27.7, "Pd": 28.8, "Au": 29.2}}, "ground_state": {"method": "r²SCAN", "program": "our DFT code", "energy_above_hull_meV_per_atom": 68, "magnetic_order": "none"}, "run_times": {"this_property": ["Our DFT code, r²SCAN single point with Bader charges (16 atoms, 216 k-points): 30 s on 16 vCPUs (Intel Xeon)."]}}